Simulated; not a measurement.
{"formula": "GaSe2", "space_group": "P-1", "property": "band gap", "method": {"name": "HSE06, without phonons or spin–orbit coupling, but for the values that name the coupling", "program": "dft", "known_error": "In our tests on 150 semiconductors to which it gave 1 to 4 eV, HSE06 missed the measured gap by 0.3 eV on average, and was up to about 1 eV too narrow in ionic ones."}, "notes": ["HSE06's band edges were sought on its k-mesh, at points where the ground state's bands lie at or near their edges, and where its own levels pointed to a narrower gap. So a place that symmetry doesn't fix is usually taken from those bands, and is only rough.", "Coordinates of k are in the reciprocal axes of the conventional cell."], "values": {"band_gap_eV": 1.66, "gap_type": "indirect", "valence_top_at": "near k = (0.08, −0.53, 0.4)", "conduction_bottom_at": "near k = (0, 0.08, −0.01)", "least_direct_gap_eV": 1.73, "least_direct_gap_at": "near k = (0, 0.08, −0.01)", "band_gap_with_spin_orbit_eV": 1.66}, "structure": {"cell": {"a": 3.828, "b": 6.306, "c": 7.015, "alpha": 109.19, "beta": 90.65, "gamma": 91.36}, "sites": [["Ga", "2i", 0.2298, 0.3238, 0.3395], ["Se", "2i", 0.1189, 0.1734, -0.0078], ["Se", "2i", 0.2711, 0.7396, 0.4638]], "relaxed_in": "r²SCAN+rVV10", "starting_structure": "a calculated one from the Alexandria database"}, "ground_state": {"method": "r²SCAN+rVV10", "program": "dft", "energy_above_hull_meV_per_atom": 105, "band_gap_eV": 1.06, "magnetic_order": "none"}, "notes_on_the_results": {"notes": ["Spin–orbit coupling doesn't change the gap in r²SCAN on this structure, and so is taken not to change HSE06's."]}, "run_times": {"this_property": ["HSE06 single point with band energies (6 atoms, 96 k-points, bands at 6 k-points): 30 s on 16 vCPUs (AMD EPYC).", "r²SCAN single point, 2 runs (6 atoms): 9 s (60 k-points) and 21 s (240 k-points) on 4 vCPUs (AMD EPYC).", "r²SCAN single point with band energies, 3 runs (6 atoms, 60 k-points): from 16 s (bands at 77 k-points) to 24 s (bands at 203 k-points) on 4 vCPUs (AMD EPYC), summing to 56 s.", "r²SCAN+SOC single point with band energies (6 atoms, 60 k-points, with a search for the band edges over many further k-points): 19 s on 16 vCPUs (AMD EPYC).", "Together these used 19 vCPU-minutes.", "Of these, the runs added for a study of the band edges with spin–orbit coupling (methods run: r²SCAN, r²SCAN+SOC) used 11 vCPU-minutes.", "A calculation may also rest on runs that weren't added for it."]}}